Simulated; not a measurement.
{"formula": "Ba2NH", "space_group": "R-3m", "property": "point defect", "of": {"defect": "Sr on Ba's site"}, "method": {"name": "HSE06 supercell at one k-point, with the atoms held where r²SCAN left them after a search in PBEsol, and corrected for its size", "program": "VASP 6.6.1, with our DFT code for the band gap and the permittivities, and pydefect 0.10.1 for the correction"}, "notes": ["Charges from +4 to −2 were calculated, in a supercell of 48 atoms whose images lie 10.8 Å apart. There, at one mean-value k-point, away from Γ, VASP relaxed 24 defect structures with PBEsol, and then, with r²SCAN, the best at each charge that the defect held. A relaxation stops, often at its first step in the second functional, once it is predicted to gain under 4 meV more in the first or 8 meV in the second, and that gain is counted. One that runs out of steps may have up to 50 meV left. The size correction (after Kumagai and Oba) uses a static permittivity of 15 to 105 by axis.", "Each charge's spin was chosen at a k-point that splits degenerate levels, and in PBEsol unless another came close there, so a higher one may be the true one. An electron that might trap itself beside it wasn't sought. Only the nearest neighbours are listed, so longer bonds may be left out.", "The remaining notes are on the crystal's structure and ground state.", "A real form can lie above another if it is made at high pressure or temperature. DFT can also misrank two forms, as r²SCAN puts rutile above anatase, and hcp Co above bcc.", "The gap in r²SCAN is typically 20 to 30% too narrow, by our tests."], "caution": "Some of these results are doubtful; see the notes after them.", "values": {"host_band_gap_eV": 1.98, "stable_charges": null, "transition_levels": [{"charges": "+4/+3", "above_valence_band_eV": 0.52, "below_conduction_band_eV": 1.46}, {"charges": "+3/0", "above_valence_band_eV": null, "below_conduction_band_eV": null}]}, "structure": {"cell": {"a": 4.008, "c": 20.714}, "sites": [["Ba", "6c", 0, 0, 0.2609], ["N", "3a", 0, 0, 0], ["H", "3b", 0, 0, 0.5]], "relaxed_in": "r²SCAN", "starting_structure": "a measured one from the Crystallography Open Database"}, "ground_state": {"method": "r²SCAN", "program": "our DFT code", "energy_above_hull_meV_per_atom": 13, "magnetic_order": "none"}, "notes_on_the_results": {"notes": ["VASP then ran HSE06 on five of the defect's structures and on the perfect cell, with the atoms held. Those are the states that were stable in r²SCAN or might become so, and the hybrid hasn't tested any other charge. The valence-band top is the perfect cell's highest level, moved by r²SCAN's step from its k-point to the true top, and the gap of 2.0 eV is HSE06's by our DFT code.", "The study in r²SCAN has these doubts. The closed shell at a charge of +2 came out unstable beside a stable open one, from whose structure it wasn't started. So a lower form or spin of it may have been missed, and its energy and levels aren't settled. The hybrid ran only on its structures, so a level beside a charge of +2 isn't settled here either.", "As the Fermi level rises through the gap, the defect's charge seems to go from +4 to +3, then 0. (+4/+3) lies 0.52 eV above the valence-band top and 1.46 eV below the conduction-band bottom. (+3/0) isn't settled, and came out 0.80 eV above the valence-band top and 1.18 eV below the conduction-band bottom. It takes more than one electron at once (negative U), and there the charge +2 lies 0.74 eV higher and +1 lies 0.54 eV higher. No negative state was found to be stable in the gap.", "Counting from the valence-band top, the study from r²SCAN's energies, in the same gap, has (+4/+3) at 0.55 eV; (+3/0) at 0.73 eV. Not all of that study's levels are settled.", "At a charge of 0, it has 3 N at 2.68 Å and 3 H at 2.85 Å, where Ba had 3 N at 2.76 Å and 3 H at 3.03 Å. At a charge of +3, with one unpaired electron and 75% of the atoms' spin on two N, it has 3 N at 2.51 to 3.07 Å and 3 H at 2.53 to 2.77 Å, where Ba had 3 N at 2.76 Å and 3 H at 3.03 Å, and lies 0.4 Å off the site, and one N atom has moved 3.0 Å off its site, and two N have formed a bond of 1.26 Å. At a charge of +4, with two unpaired electrons and 85% of the atoms' spin on two N, it has 3 H at 2.50 to 2.80 Å and 3 N at 2.56 to 2.59 Å, where Ba had 3 N at 2.76 Å and 3 H at 3.03 Å, and lies 0.7 Å off the site, and 2 N atoms have moved 1.3 to 1.5 Å off their sites, and two N have formed a bond of 1.27 Å.", "Not every starting structure settled in the search for a distortion that traps a hole at a charge of 0, so a lower state at a charge of +1 may have been missed.", "The remaining notes are on the crystal's structure and ground state.", "The crystal lies 13 meV per atom above another structure of this formula, one from OQMD in space group P-3m1."], "on_the_method": {"known_error": "This sort of defect wasn't checked systematically, but donors' levels deeper than 0.1 eV were 0.3 eV from measured ones on average, and anion vacancies' 0.5 eV."}}, "run_times": {"this_property": ["Our DFT code, r²SCAN single point, 2 runs (4 atoms): 6 s (108 k-points) and 7 s (400 k-points) on 4 vCPUs (AMD EPYC).", "Our DFT code, HSE06 single point with band energies (4 atoms, 196 k-points, bands at 5 k-points): 43 s on 16 vCPUs (AMD EPYC).", "Our DFT code, r²SCAN single point with band energies (4 atoms, 196 k-points, bands at 4 k-points): 6 s on 4 vCPUs (AMD EPYC).", "Our DFT code, r²SCAN DFPT Γ-point phonons, permittivity and Born charges with their ground state (4 atoms, 196 k-points, further k-points of its own for the field's response): 27 s on 4 vCPUs (AMD EPYC).", "Our DFT code, r²SCAN DFPT Γ-point phonons with their ground state (4 atoms, 784 k-points): 12 s on 16 vCPUs (AMD EPYC).", "pydefect, finite-size charge corrections, 31 runs: 2 to 4 s each on 4 vCPUs (AMD EPYC), summing to 77 s.", "Its runs, timed or not, include those on the perfect crystal, and the semilocal search for the defect's structures."]}}